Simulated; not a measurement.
{"formula": "AgTaCl6", "space_group": "R-3", "property": "band gap", "method": {"name": "HSE06, without phonons or spin–orbit coupling, but for the values that name the coupling", "program": "dft", "known_error": "In our tests on nine compounds of Cu with an early transition metal, HSE06 was usually too wide, by 0.3 eV on average, and in two such oxides of Ag it was within 0.25."}, "notes": ["The change that spin–orbit coupling makes to the gap is from HSE06 made self-consistent with it.", "Coordinates of k are in the reciprocal axes of the conventional cell."], "values": {"band_gap_eV": 3.07, "gap_type": "direct", "valence_top_at": "zone-boundary point k = (0, 0.5, 1)", "conduction_bottom_at": "zone-boundary point k = (0, 0.5, 1)", "least_direct_gap_eV": 3.07, "band_gap_with_spin_orbit_eV": 3.02, "least_direct_gap_with_spin_orbit_eV": 3.02}, "structure": {"cell": {"a": 6.216, "c": 17.222}, "sites": [["Ag", "3a", 0, 0, 0], ["Ta", "3b", 0, 0, 0.5], ["Cl", "18f", 0.0199, 0.3202, 0.4214]], "relaxed_in": "r²SCAN+rVV10", "starting_structure": "a calculated one from the Alexandria database"}, "ground_state": {"method": "r²SCAN+rVV10", "program": "dft", "energy_above_hull_meV_per_atom": 0, "band_gap_eV": 2.17, "band_gap_with_spin_orbit_eV": 2.11, "magnetic_order": "none"}, "run_times": {"this_property": ["HSE06 single point with band energies, 2 runs (8 atoms): 6 s (25 k-points, bands at 1 k-point) and 18 s (4×4×4 k-mesh, bands at 2 k-points) on 16 vCPUs.", "HSE06+SOC single point with band energies (8 atoms, 25 k-points, bands at 1 k-point): 26 s on 16 vCPUs (AMD EPYC).", "Together these used 13 vCPU-minutes."]}}